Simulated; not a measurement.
{"formula": "CoO2", "space_group": "P-3m1", "property": "altermagnetism and spin splitting", "method": {"name": "r²SCAN+U+rVV10 (U = 2.3 eV on Co)", "program": "dft", "known_error": "Its classing of a given order agreed with a second analysis for all 137 antiferromagnets in our tests, so it is as sure as the calculated order and structure."}, "notes": ["These values belong to the calculated collinear order, which may well not be the real one, and another order would have others.", "The remaining notes are on the crystal's structure and ground state.", "A real form can lie above another if it is made at high pressure or temperature. DFT can also misrank two forms, as r²SCAN puts rutile above anatase, and hcp Co above bcc.", "In our tests on oxides, the gap in r²SCAN with a U missed measured ones by 0.5 eV on average, and was about as often too wide as too narrow.", "r²SCAN+U+rVV10 can choose the wrong magnetic order, or give one to a crystal that really has none."], "caution": "The crystal's structure or ground state is in some doubt; see the notes after the results.", "structure": {"cell": {"a": 2.803, "c": 4.345}, "sites": [["Co", "1a", 0, 0, 0], ["O", "2d", "1/3", "2/3", 0.2145]], "relaxed_in": "r²SCAN+U+rVV10 (U = 2.3 eV on Co)", "starting_structure": "a calculated one from the Materials Project"}, "values": {"is_altermagnet": false, "largest_spin_moment_within_a_sphere_μB": 1.04}, "ground_state": {"method": "r²SCAN+U+rVV10", "program": "dft", "energy_above_hull_meV_per_atom": 201, "magnetic_order": "antiferromagnetic", "kind_of_order_is_decided_in_this_method": false}, "notes_on_the_results": {"notes": ["In the calculated order, spins are opposed in 2/3 of the Co–Co pairs at 2.80 Å. The real crystal's pattern can be another.", "It isn't an altermagnet, since a translation takes one spin's atoms to the other's, which makes the two spins' bands the same at every k-point. None of the orders that were searched is one.", "The remaining notes are on the crystal's structure and ground state.", "Another structure of this formula, one from our own calculations in space group Pnnm, lies 86 meV per atom below the crystal.", "The magnetic order is undecided, since the states that were compared may fill their orbitals differently.", "In its magnetic order, a distortion strains the crystal by up to 0.9%, which is averaged out in the structure that is given."]}}